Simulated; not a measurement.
{"formula": "SrMo2O2(P2O7)2", "space_group": "P2_1/c", "property": "band gap and magnetic moments under pressure", "method": {"name": "r²SCAN+U (U = 2.7 eV on Mo), from cells of slightly less and more volume with the shape and atoms relaxed, at 0 K", "program": "dft", "known_error": "In our tests of r²SCAN on nine mostly stiff crystals without moments, the gap's dE/d ln V was on average 1.0 eV from the measured one and its dE/dP 7 meV per GPa, though a soft crystal's error per GPa can be many times that, and those tests say nothing of a magnet's slopes."}, "notes": ["The remaining notes are on the crystal's structure and ground state.", "The gap in r²SCAN+U may be too narrow, but a U on Mo or W can also open a gap in a crystal that is really a metal.", "r²SCAN+U can choose the wrong magnetic order, or give one to a crystal that really has none.", "A U can give moments to a compound with one d electron that really has none, as it does the metal SrVO₃, and VO₂, whose ions really pair."], "values": {"gap_slope_with_pressure_meV_per_GPa": 15.5, "gap_slope_with_log_volume_eV": -1.18, "least_direct_gap_slope_with_log_volume_eV": -1.21, "log_moment_slope_with_log_volume": 0.17, "hydrostatic_bulk_modulus_GPa": 76.0}, "structure": {"cell": {"a": 7.956, "b": 7.76, "c": 12.309, "beta": 129.27}, "sites": [["Sr", "2a", 0, 0, 0], ["Mo", "4e", 0.3909, 0.2187, 0.8373], ["P", "4e", 0.038, 0.615, 0.2138], ["P", "4e", 0.3456, 0.0981, 0.5638], ["O", "4e", 0.0823, 0.1506, 0.2284], ["O", "4e", 0.0988, 0.7308, 0.6743], ["O", "4e", 0.1372, 0.0048, 0.4312], ["O", "4e", 0.2206, 0.0124, 0.8118], ["O", "4e", 0.2773, 0.2046, 0.6349], ["O", "4e", 0.369, 0.6214, 0.585], ["O", "4e", 0.4289, 0.2202, 0.5106], ["O", "4e", 0.4953, 0.0406, 0.3385]], "relaxed_in": "r²SCAN+U (U = 2.7 eV on Mo)", "starting_structure": "a calculated one from the Materials Project"}, "ground_state": {"method": "r²SCAN+U", "program": "dft", "energy_above_hull_meV_per_atom": 0, "band_gap_eV": 2.7, "magnetic_order": "antiferromagnetic"}, "notes_on_the_results": {"notes": ["With 2% less and more volume (steps of 0.02 in ln V), and the shape and atoms relaxed, in the same magnetic order, the pressure changes by +1.60 and −1.44 GPa, which is a bulk modulus of 76.0 GPa. Each 1% of volume changes a by 0.29%, b by 0.19% and c by 0.25%, and the angles too.", "The r²SCAN+U gap changes by +24 meV when squeezed and by −23 meV when stretched, so dE/d ln V is −1.18 eV and dE/dP is 15.5 meV per GPa.", "The least direct gap changes by +24 meV when squeezed and by −24 meV when stretched, so its dE/d ln V is −1.21 eV and its dE/dP is 16.0 meV per GPa.", "The integral of the spin density's size, which is 0.11 μB per atom, changes by −0.33% when squeezed and by +0.35% when stretched, so d ln m/d ln V is 0.17."]}, "run_times": {"this_property": ["r²SCAN+U relaxation in a fixed cell, 7 runs (46 atoms, 72 k-points, spin-polarised): from 2.6 min (5 steps) to 6.3 min (7 steps) on 16 vCPUs (AMD EPYC), summing to 33 min.", "r²SCAN+U single point with band energies, 3 runs (46 atoms, 72 k-points, bands at 50 k-points, spin-polarised): 2.4 to 2.8 min each on 16 vCPUs (AMD EPYC), summing to 8.0 min.", "Together these used 11 vCPU-hours."]}}